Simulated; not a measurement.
{"formula": "FePd9Sn2", "space_group": "P4/mmm", "property": "electric field gradients and quadrupole couplings", "method": {"name": "r²SCAN", "program": "our DFT code", "known_error": "In our tests on 74 crystals, none a known magnet or with a U, 83 quadrupole couplings lay typically 10% from the measured ones, but small ones can be far off, and in four salts with nearly degenerate d orbitals Fe's Mössbauer splittings were mostly 1.6 to 3 times too large."}, "notes": ["The gradients are for atoms at rest. Vzz is the tensor's principal value of largest size. A coupling is the size of eQVzz/h, for the isotope's tabulated quadrupole moment Q (Stone, IAEA, INDC(NDS)-0833, 2021). A site's number counts its element's sites in the structure's order.", "Spin–orbit coupling is left out, which can move the gradients at and beside Sn. In our tests it moved some heavy elements' by next to nothing, and Bi's in Bi₂Se₃ by over half.", "The gradients are those of the magnetic state, whose order, uneven filling of the orbitals or slight distortion can give a site a gradient or an asymmetry that the structure's symmetry forbids. Where it makes a site's atoms differ, the largest is given. An NQR line leaves out the hyperfine field of that order, which would split it.", "The remaining notes are on the crystal's structure and ground state.", "r²SCAN puts the magnetic metals Cr, Fe and Co too low in energy beside many of their compounds, so one that has been made can seem unstable, most of all where that element is among its competing phases.", "r²SCAN can give a metal moments that are too large, or that the real one lacks, and can choose the wrong order."], "caution": "Some of these results are doubtful; see the notes after them.", "structure": {"cell": {"a": 3.969, "c": 11.799}, "sites": [["Fe", "1a", 0, 0, 0], ["Pd", "1c", 0.5, 0.5, 0], ["Pd", "2e", 0, 0.5, 0.5], ["Pd", "2h", 0.5, 0.5, 0.3299], ["Pd", "4i", 0, 0.5, 0.1575], ["Sn", "2g", 0, 0, 0.3281]], "relaxed_in": "r²SCAN", "starting_structure": "a calculated one from the Alexandria database"}, "values": {"sites": {"Fe": {"Vzz_1e21_V_per_m2": 0.92, "asymmetry": 0.0}, "Pd1": {"Vzz_1e21_V_per_m2": -3.51, "asymmetry": 0.0, "Vzz_axis": "along c", "isotope": "105Pd", "quadrupole_coupling_size_MHz": 56.0, "highest_NQR_line_MHz": 16.8}, "Pd2": {"Vzz_1e21_V_per_m2": -8.74, "asymmetry": 0.11, "Vzz_axis": "at right angles to c", "isotope": "105Pd", "quadrupole_coupling_size_MHz": 139, "highest_NQR_line_MHz": 41.7}, "Pd3": {"Vzz_1e21_V_per_m2": -7.88, "asymmetry": 0.0, "Vzz_axis": "along c", "isotope": "105Pd", "quadrupole_coupling_size_MHz": 126, "highest_NQR_line_MHz": 37.7}, "Pd4": {"Vzz_1e21_V_per_m2": -5.91, "asymmetry": 0.07, "Vzz_axis": "at right angles to c", "isotope": "105Pd", "quadrupole_coupling_size_MHz": 94.3, "highest_NQR_line_MHz": 28.3}, "Sn": {"Vzz_1e21_V_per_m2": null}}}, "ground_state": {"method": "r²SCAN", "program": "our DFT code", "energy_above_hull_meV_per_atom": 17, "magnetic_order": "ferromagnetic"}, "notes_on_the_results": {"notes": ["In 10²¹ V/m², Vzz comes out as −0.19 (asymmetry 0.00) at Sn. That isn't given as a value, since it changes much with the k-points.", "By Löwdin's projections, Pd2's d orbitals hold 9.37 electrons, and dxy + dx²−y² − (dxz + dyz)/2 − dz² is −0.06, with z along the axis of Vzz; Pd3's d orbitals hold 9.38 electrons, and dxy + dx²−y² − (dxz + dyz)/2 − dz² is −0.06, with z along the axis of Vzz; Pd4's d orbitals hold 9.37 electrons, and dxy + dx²−y² − (dxz + dyz)/2 − dz² is −0.03, with z along the axis of Vzz. These counts move charge from anions to cations, so they compare only between sites with like neighbours, and to about 0.03 electron. A positive imbalance makes Vzz more positive, but uneven p orbitals, which aren't counted, often outweigh it.", "The gradient at Pd1, Pd2, Pd3 and Pd4 is what is left of large parts that cancel. In our repeats of gradients over 0.3 × 10²¹ V/m² that passed our other checks, our DFT code's and VASP's sizes differed by over a quarter at 3 of 36 sites of Pd and 12 of 55 of Pt.", "At Fe, a coarser mesh of k-points may change the gradient by up to a quarter, or by 0.04 × 10²¹ V/m² where it is small."]}, "run_times": {"this_property": ["Our DFT code, r²SCAN single point with electric field gradients, 2 runs (12 atoms, spin-polarised): 36 s (486 k-points) and 58 s (1,014 k-points) on 16 vCPUs (AMD EPYC).", "Our DFT code, r²SCAN single point (12 atoms, 648 k-points, spin-polarised): 49 s on 16 vCPUs (AMD EPYC).", "Together these used 38 vCPU-minutes."]}}